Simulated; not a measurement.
{"formula": "Rb3La3US8", "space_group": "R-3m", "property": "relaxed structure and formation energy", "method": {"name": "r²SCAN+rVV10", "program": "dft", "known_error": "On compounds of Pa to Cm in our tests, with or without rVV10, it missed over 50 measured formation enthalpies by 0.07 to 0.08 eV per atom and 147 volumes by 2.2% on average. Its competing phases and elements may have used any of our builds. Put on one zero, their energies agreed within 0.13 meV per atom in nine of ten, but about one magnetic run in fifty ended in another state."}, "notes": ["A learned potential took the relaxation's first steps, and DFT finished it. No distortion of lower symmetry was looked for, except any that an order of spins or orbitals brings, so the crystal may be unstable against one.", "The values with spin–orbit coupling rest on a further run, with no atom moved and the spins started along c. All the others leave it out. With Pa to Cm we haven't tested the coupling's effect on the formation energy against measurement, and it can differ much between functionals and between programs.", "The hull is built from a list of measured and predicted phases of these elements, in the same method. Most of those were relaxed by a learned potential and then loosely by DFT, which in a few left the potential's cell as it was.", "In our tests the cohesive energies of Th to Cm missed by up to 1 eV per atom.", "A label such as S1 counts that element's sites, in the structure's order.", "The formation energy is relative to bcc Rb, double hcp La, α-U and orthorhombic S₈.", "Our list of phases has no other structure of this formula, so none was compared.", "A partly filled 5f shell has several states in r²SCAN, and a calculation can end in one that is up to 0.1 eV per atom above the lowest, with another gap and another ranking of the magnetic orders.", "The moments on uranium are the spins alone, without the orbital moment, which opposes the spin and is usually as large or larger. The real moments on uranium, and their order, may be quite different, or they may vanish.", "Uranium has no stable isotope, so this crystal is radioactive.", "r²SCAN+rVV10 can choose the wrong magnetic order, or give one to a crystal that really has none."], "caution": "Some of these results are doubtful; see the notes after them.", "structure": {"cell": {"a": 8.477, "c": 23.007}, "sites": [["Rb", "9d", 0.5, 0, 0.5], ["La", "9e", 0.5, 0, 0], ["U", "3a", 0, 0, 0], ["S", "6c", 0, 0, 0.2666], ["S", "18h", 0.1578, 0.8422, 0.0633]], "relaxed_in": "r²SCAN+rVV10", "before_relaxation": {"source": "a calculated one from the Alexandria database", "space_group": "R-3m", "cell": {"a": 8.514, "c": 23.351}, "sites": [["Rb", "9d", 0.5, 0, 0.5], ["La", "9e", 0.5, 0, 0], ["U", "3a", 0, 0, 0], ["S", "6c", 0, 0, 0.2677], ["S", "18h", 0.1571, 0.8429, 0.0619]]}}, "values": {"formation_energy_eV_per_atom": -2.098, "energy_above_hull_meV_per_atom": 31, "cohesive_energy_eV_per_atom": 5.15, "band_gap_eV": 0.59, "gap_is_direct": false, "least_direct_gap_eV": 0.72, "density_g_per_cm3": 4.06, "volume_Å3_per_atom": 31.81, "magnetic_order": "ferromagnetic", "kind_of_order_is_decided_in_this_method": false, "net_moment_μB_per_formula_unit": 2.0, "formation_energy_with_spin_orbit_eV_per_atom": -2.1, "band_gap_with_spin_orbit_eV": 0.52, "dimensions_of_bonding": 3, "is_polar": false, "nearest_neighbours_Å": {"U–S": 2.74, "La–S": 2.89, "Rb–S": 3.36}, "neighbours": {"Rb": "6 S (2 at 3.36 and 4 at 3.37 Å) [RbS₆ octahedron, angles 73 to 107°]", "La": "6 S (2 at 2.89 and 4 at 2.91 Å) [LaS₆ octahedron, angles 80 to 100°]", "U": "6 S at 2.74 Å [US₆ octahedron, angles 86 to 94°]", "S1": "3 La at 2.89 Å and 3 Rb at 3.36 Å", "S2": "1 U at 2.74 Å, 2 La at 2.91 Å and 2 Rb at 3.37 Å"}, "lowest_mixture_of_other_formulas": [{"formula": "RbLaS2", "space_group": "R-3m", "share_of_atoms": 0.533, "formation_energy_eV_per_atom": -2.191, "structure_is_from": "the Materials Project"}, {"formula": "La2US5", "space_group": "Pnma", "share_of_atoms": 0.267, "formation_energy_eV_per_atom": -2.323, "structure_is_from": "the Materials Project"}, {"formula": "Rb2US3", "space_group": "C2/m", "share_of_atoms": 0.2, "formation_energy_eV_per_atom": -1.705, "structure_is_by_analogy": true}], "energy_above_that_mixture_meV_per_atom": 31}, "notes_on_the_results": {"notes": ["Through its 6 S, La shares edges with 4 La and 2 U. Through its 6 S, U shares edges with 6 La. That count leaves out Rb.", "The magnetic order is undecided, since an order that lay near or below parallel spins in rougher runs has no final run on this structure.", "A distortion to a lower symmetry shifts atoms by up to 0.01 Å, which is averaged out in the structure that is given. Before that averaging, U has 6 S (2 at 2.72 and 4 at 2.74 Å).", "The band gap is indirect, from Γ to the zone-boundary point k = (0, 0.5, 1). Both edges of the gap belong to the majority spin. The least direct gap within one spin lies at the zone-boundary point k = (0, 0.5, 1). r²SCAN puts the filled 5f levels of uranium too high and the empty ones too low, so the real gap may be much wider than r²SCAN's. Here k is in the reciprocal axes of the conventional cell.", "Spin–orbit coupling changes the gap by at most a third, and on average narrows the direct gaps by under a third of the least one, so the bands are taken not to be inverted by it."]}, "run_times": {"relaxation_and_ground_state": ["The learned potential PET-OMat, first guess at the structure, which DFT may not use (15 atoms): 9 s on 4 vCPUs (AMD EPYC).", "r²SCAN+rVV10 single point (15 atoms, 25 k-points, spin-polarised): 41 s on 4 vCPUs (AMD EPYC).", "r²SCAN+rVV10 single point, 5 runs (spin-polarised): from 18 s (15 atoms, 128 k-points, light settings) to 68 s (30 atoms, 50 k-points, light settings) on 16 vCPUs, summing to 3.0 min.", "r²SCAN+rVV10 relaxation, 3 runs (spin-polarised): from 2.0 min (15 atoms, 108 k-points, 6 steps) to 6.5 min (15 atoms, 48 k-points, 8 steps) on 16 vCPUs (AMD EPYC), summing to 14 min.", "r²SCAN+rVV10 single point (15 atoms, 100 k-points, light settings): 15 s on 4 vCPUs (AMD EPYC).", "r²SCAN+rVV10 single point, 9 runs (spin-polarised): from 14 s (15 atoms, 50 k-points, light settings) to 64 s (30 atoms, 48 k-points) on 16 vCPUs, summing to 4.9 min.", "r²SCAN+rVV10 single point with band energies, 3 runs (15 atoms, spin-polarised): from 19 s (3×3×3 k-mesh, bands at 14 k-points) to 53 s (84 k-points, bands at 104 k-points) on 16 vCPUs (AMD EPYC), summing to 1.8 min.", "r²SCAN+rVV10+SOC single point with band energies, 2 runs (15 atoms, 3×3×3 k-mesh): 37 s (with a search for the band edges over many further k-points) and 44 s (bands at 14 k-points) on 16 vCPUs (AMD EPYC).", "Together these used 6.7 vCPU-hours."]}}